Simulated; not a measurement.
{"formula": "MgCr2O4", "space_group": "Cmcm", "property": "magnetic ground state among collinear orders", "method": {"name": "r²SCAN+U (U = 1 eV on Cr)", "program": "dft", "known_error": "On oxides and halides with a U in our tests, it told rightly whether a magnet has a net moment or is an antiferromagnet in 158 of 184, missed measured ordered moments by 0.3 μB on average, and gave an order to 10 of 11 that really have none. Its competing phases and elements may have used one too. Put on one zero, their energies agreed within 0.13 meV per atom in nine of ten, but about one magnetic run in fifty ended in another state."}, "notes": ["The moments are spins alone, and a site's is that within a sphere whose radius is about 0.4 of its atom's shortest bond.", "A real form can lie above another if it is made at high pressure or temperature. DFT can also misrank two forms, as r²SCAN puts rutile above anatase, and hcp Co above bcc.", "In our tests on oxides, the gap in r²SCAN with a U missed measured ones by 0.5 eV on average, and was about as often too wide as too narrow."], "caution": "Some of these results are doubtful; see the notes after them.", "structure": {"cell": {"a": 2.839, "b": 9.535, "c": 9.691}, "sites": [["Mg", "4c", 0, 0.1121, 0.25], ["Cr", "8f", 0, 0.367, 0.0719], ["O", "4a", 0, 0, 0], ["O", "4c", 0, 0.4617, 0.25], ["O", "8f", 0, 0.2718, 0.6142]], "relaxed_in": "r²SCAN+U (U = 1 eV on Cr)", "starting_structure": "a calculated one from the Materials Project"}, "values": {"magnetic_order": "antiferromagnetic", "kind_of_order_is_decided_in_this_method": true, "net_moment_μB_per_formula_unit": 0.0, "site_moments_μB": {"Cr": [2.38, -2.38]}, "list_of_orders": [{"order": "spins opposed in all of the Cr–Cr pairs at 2.88 Å, all at 2.89 Å, half at 2.99 Å, none at 3.45 Å and none at 4.08 Å", "energy_meV_per_magnetic_atom": -54}, {"order": "the ground state's order (spins opposed in all of the Cr–Cr pairs at 2.88 Å, none at 2.89 Å, half at 2.99 Å, none at 3.45 Å and all at 4.08 Å)", "energy_meV_per_magnetic_atom": -53}, {"order": "spins opposed in all of the Cr–Cr pairs at 2.88 Å, all at 2.89 Å, half at 2.99 Å, all at 3.45 Å and none at 4.08 Å", "energy_meV_per_magnetic_atom": -50}, {"order": "spins opposed in all of the Cr–Cr pairs at 2.88 Å, none at 2.89 Å, half at 2.99 Å, all at 3.45 Å and all at 4.08 Å", "energy_meV_per_magnetic_atom": -49}, {"order": "parallel spins", "energy_meV_per_magnetic_atom": 0}]}, "ground_state": {"method": "r²SCAN+U", "program": "dft", "energy_above_hull_meV_per_atom": 97}, "notes_on_the_results": {"notes": ["By their coarse meshes of k-points, the list's energies can be several meV off.", "The crystal lies 97 meV per atom above another structure of this formula, a measured one (COD 1543900) in space group Fd-3m.", "Spins are opposed in all of the Cr–Cr pairs at 2.84 Å and in none at 2.89 Å. The pairs that O bridges at over 140° are Cr–O–Cr at 4.05 Å (180°), all opposed.", "This is the lowest state found from 14 collinear starts. The list's distances and energies, per Cr, are from rougher runs with fewer k-points, on the structure relaxed from parallel spins. With the two compared states relaxed and with the full k-points, this state lies 61 meV per Cr below parallel spins. The order that is lowest in the list ends 0.4 meV per Cr above this one. In rougher runs, whose k-points may differ, another magnetic order has nearly the lowest one's energy, and a gap in r²SCAN+U that is about 0.4 eV narrower. The list leaves out further states, from −32 up."]}}